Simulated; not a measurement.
{"property": "hyperfine couplings of a paramagnetic defect, as ESR and ENDOR would see them", "host": "wurtzite GaN", "formula": "GaN", "defect": "Mn on a site of Ga next to a vacancy of Ga", "symbol": "Mn_Ga–v_Ga", "charge": -2, "spin_S": "3/2", "method": "Every coupling is calculated by DFT, and not measured, in the plane-wave PAW program VASP 6.6.1 (a patched build), with the tensors as in Szász, Hornos, Marsman and Gali (Phys. Rev. B 88, 075202). Each is under its method's name: the screened hybrid HSE06; DD-PBE0, an unscreened hybrid with a share of 1/ε∞ = 0.184 of exact exchange (with ε∞ from r²SCAN in our DFT code); the meta-GGA r²SCAN; or the GGA PBEsol. With less exact exchange a trapped carrier tends to spread further. The cell has 156 sites, on r²SCAN's lattice from our DFT code, with the Γ point alone, a cutoff of 405 eV and the PAW files Ga_d_GW, Mn_pv and N. The starting structure and the spin came from an earlier search over sites, shapes and spins, in r²SCAN and HSE06 in our DFT code. HSE06 relaxed it at that spin, aiming at forces under 0.05 eV/Å. Each method was then made self-consistent at that one structure and spin, from HSE06's orbitals. To show the one k-point's error, which is probably smaller in the hybrids, PBEsol was also run on a 2×2×2 Monkhorst–Pack mesh. The contact term includes VASP's perturbative term for the core's polarisation at Mn and N, which VASP finds with a GGA's potential in every method. It leaves out the frozen core's polarisation at Ga. No zero-field splitting is given, since this method can't give one for spins on heavier atoms or on separate anions. The calculation is scalar-relativistic, with no spin–orbit coupling, and so has no g shift and no orbital term. It has no vibrations either. Nuclear spins, moments and abundances are from EasySpin's table, after Stone (IAEA INDC(NDS)-0658 and 0650).", "lab_check": "For transition-metal guests' own nuclei, the method missed its check against 28 measured couplings: HSE06's median error in a coupling's size was 39%, with 8 within 30%. DD-PBE0's was 39%, r²SCAN's 51% and PBEsol's 48%. Even the 16 d³ and d⁵ ions of V to Fe, which have little orbital moment, were all too small in size in HSE06, by 30 to 57%. The 5 d⁷ and d⁸ ions of Co, Ni and Cu, whose orbital term is left out, were all too large, by 15 to 216%. For nuclei other than transition-metal guests' own, the method passed its check against 73 measured couplings of 45 centres: HSE06's median error in a coupling's size was 7%, with 65 within 30%. DD-PBE0's was 7%, r²SCAN's 10% and PBEsol's 19%. HSE06's median error in 16 measured quadrupole couplings' sizes was 8%, and 58 of 71 centres had the point group of their source's model. Signs weren't checked, and many of the measured values were read from abstracts or from others' tables. Another 8 measured centres have no finished calculation.", "known_error": "In tests in HSE06 on a few centres, the largest coupling of the atom with the most spin changed by up to 7% in a cell twice as large (5 centres, in SiC, AlN, Si₃N₄ and HfO₂), by up to 3% with a higher cutoff and finer grids (9 centres), and by under 1% when relaxed further (10). In the first two of those tests, weaker couplings changed by up to 11% and 6%. All of those were at the Γ point. For five more centres in smaller cells of InGaZnO₄, In₂O₃ and ZnO, three of them at a mean-value point, the higher cutoff and finer grids changed none by over 4%. In narrower gaps the spin reaches further, and the errors are larger: for Se⁺ in Si, in PBEsol, 512 sites on a mesh changed the nearest Si's coupling by about 20%, and a weaker one by over a factor of two. Each PAW file was tested on a few small radicals or free ions, against all-electron X2C in PySCF in the same functional, with the coupling's operator by our own code. Each isotope below has VASP's error in a for the worst test with s-like spin, and for the worst with pure p or d spin, whose a comes from polarisation alone, where there was such a test. Those errors are percentages of the all-electron HSE06 value, and a positive one lies on the side away from zero. With p or d spin, much of r²SCAN's and PBEsol's difference from HSE06 in a is this error in the core's treatment, so b and the atoms' spins compare the functionals more fairly. The field gradients weren't tested in that way. Quadrupole couplings of B, Zn, Ga, Ge and In may be somewhat off. Searching 61 defects again, with three times the random moves, found a lower state at 7 of their 183 stable charges (4%).", "definitions": "Couplings are for H = S·A·I, with the state's whole spin S, and include the sign of the isotope's magnetic moment. The isotropic part a is the contact term. The axial part b is half of the dipolar principal value of largest size, so an axial tensor has a + 2b along its axis and a − b across it. At g = 2, 28.0 MHz splits a line by 1 mT. Vzz is the electric field gradient's principal value of largest size, and η is |Vxx − Vyy|/|Vzz|. In the methods other than HSE06, b and Vzz are from the principal values whose axes lie nearest to HSE06's. An atom's spin is the net spin, in electrons, of all the space that is nearer to it than to any other atom, so a vacancy's is shared among its neighbours. The parts by angular momentum are those within its PAW sphere, which misses much of a diffuse orbital and can take in some of a neighbour's. Places are in Å from the defect's middle. They and the axes are in the Cartesian frame of the primitive cell below. A small v is a vacancy.", "notes": ["Another state, with Sz = 5/2, was relaxed too, and in HSE06 lies 0.14 eV above this one. That one has opposed spins, and so is a mixture of spin states, whose own energies usually lie further apart.", "In HSE06 the opposed spins add to -0.41, with up to -0.36 on one atom. If that is a further unpaired electron, and not just polarisation, one determinant isn't a pure spin state, and these couplings lack the projection on to one, which can change them by a third or more.", "Spin lies in the d shell of Mn. Except in high-spin d⁵ and octahedral d³, the missing orbital term can change its couplings by up to a factor of three, or even their sign."], "structure_in_HSE06": {"in_words": "One Mn lies on a 4-fold site of Ga, with 4 N at 1.72 to 1.99 Å. A 4-fold site of Ga is empty, 3.14 Å from the Mn.", "atoms_as_element_x_y_z_spin": ["Mn 0.79 0.45 -1.28 3.22", "N 1.08 0.62 0.41 -0.36", "N -0.77 -0.44 -1.94 -0.03", "N 2.41 -0.48 -1.94 0.05", "N 0.79 2.33 -1.94 0.05", "N -0.78 -2.46 0.59 0.00", "N -2.52 0.56 0.59 0.00", "N -0.78 -0.45 3.41 0.00"]}, "spin_on_all_atoms_by_element": {"HSE06": {"Ga": 0.1, "Mn": 3.22, "N": -0.32}, "DD-PBE0": {"Ga": 0.1, "Mn": 3.09, "N": -0.19}, "r²SCAN": {"Ga": 0.12, "Mn": 3.0, "N": -0.12}, "PBEsol": {"Ga": 0.14, "Mn": 2.75, "N": 0.11}, "PBEsol on the mesh": {"Ga": 0.14, "Mn": 2.74, "N": 0.12}}, "isotopes": {"⁵⁵Mn": {"I": "5/2", "γ/2π_MHz/T": 10.529, "Q_barn": 0.33, "natural_abundance_percent": 100.0, "tests_on_radicals": {"with pure d spin": {"all_electron_a_in_HSE06_MHz": -291, "VASP's_error_percent": {"HSE06": -9, "r²SCAN": 13, "PBEsol": 0}}}}, "⁶⁹Ga": {"I": "3/2", "γ/2π_MHz/T": 10.248, "Q_barn": 0.171, "natural_abundance_percent": 60.108, "tests_on_radicals": {"with s-like spin": {"all_electron_a_in_HSE06_MHz": 1783, "VASP's_error_percent": {"HSE06": -1, "r²SCAN": -3, "PBEsol": 0}}, "with pure p spin": {"all_electron_a_in_HSE06_MHz": -310, "VASP's_error_percent": {"HSE06": 22, "r²SCAN": 31, "PBEsol": 5}}, "VASP's_error_in_b_in_HSE06_percent": -2}}, "¹⁴N": {"I": "1", "γ/2π_MHz/T": 3.078, "Q_barn": 0.02044, "natural_abundance_percent": 99.632, "tests_on_radicals": {"with s-like spin": {"all_electron_a_in_HSE06_MHz": 127, "VASP's_error_percent": {"HSE06": 2, "r²SCAN": 13, "PBEsol": 5}}, "with pure p spin": {"all_electron_a_in_HSE06_MHz": 26.2, "VASP's_error_percent": {"HSE06": 6, "r²SCAN": 67, "PBEsol": 22}}, "VASP's_error_in_b_in_HSE06_percent": 3}}}, "about_the_shells": "No symmetry was imposed on the runs. The approximate point group has those of the crystal's operations that keep the nearby atoms within 0.07 Å (0.2 Å in a flexible network, if its bonds match), and the main spins and their couplings within 15%, in HSE06 or on a mesh if one was run. Spins and tensors are averaged over it, since the supercell and its k-point often have less symmetry than the defect. Where they split like nuclei by more than that, the group found is too low. A shell is the nuclei of one element that lie about as far from the defect's middle and whose principal values match within about 5% of the largest, by symmetry or by chance. Its values are their mean, and its place, neighbours and axis are those of one of them. Only the defect's own atoms, those with the most spin and the most strongly coupled are given, and none that lies nearly as close to the defect's image in the next cell. The values are for one frozen structure, whose spin can be gathered on fewer atoms than ESR finds. A real centre that hops or tunnels between like distortions shows their average, and one on another of the host's sites may differ.", "approximate_point_group": "Cs", "shells": [{"nucleus": "⁵⁵Mn", "count": 1, "role": "the defect's own and the one with the most spin in HSE06", "place_Å": "0.79 0.45 -1.28", "neighbours": "4 N at 1.72 to 1.99 Å", "spin_on_each_atom": {"HSE06": 3.221, "DD-PBE0": 3.086, "r²SCAN": 3.001, "PBEsol": 2.748, "PBEsol on the mesh": 2.741}, "spin_in_its_sphere_in_HSE06": {"s": 0.021, "p": 0.036, "d": 3.097}, "isotropic_a_MHz": {"HSE06": -102, "DD-PBE0": -99.4, "r²SCAN": -72.8, "PBEsol": -86.9, "PBEsol on the mesh": -86.5}, "core's_part_of_a_in_HSE06_MHz": -263, "axial_b_MHz": {"HSE06": -53.1, "DD-PBE0": -53.5, "r²SCAN": -50.9, "PBEsol": -52.3, "PBEsol on the mesh": -52.5}, "principal_values_in_HSE06_MHz": [-208, -72.8, -24.5], "axis_of_b_in_HSE06": "0.33 0.19 0.92", "quadrupole_coupling_eQVzz/h_MHz": {"HSE06": 75.5, "DD-PBE0": 70.1, "r²SCAN": 61.9, "PBEsol": 56.4, "PBEsol on the mesh": 57.1}, "η_in_HSE06": 0.35}, {"nucleus": "⁶⁹Ga", "count": 2, "place_Å": "2.42 -0.50 1.26", "from_the_nearest_atom_with_the_most_spin_Å": 3.17, "neighbours": "4 N at 1.92 to 1.96 Å", "spin_on_each_atom": {"HSE06": 0.014, "DD-PBE0": 0.014, "r²SCAN": 0.017, "PBEsol": 0.019, "PBEsol on the mesh": 0.018}, "spin_in_its_sphere_in_HSE06": {"s": 0.008, "p": 0.013, "d": -0.004}, "isotropic_a_MHz": {"HSE06": 48.7, "DD-PBE0": 47.9, "r²SCAN": 55.7, "PBEsol": 53.5, "PBEsol on the mesh": 54.4}, "axial_b_MHz": {"HSE06": 2.23, "DD-PBE0": 2.41, "r²SCAN": 2.64, "PBEsol": 3.08, "PBEsol on the mesh": 3.03}, "principal_values_in_HSE06_MHz": [53.2, 46.7, 46.3], "axis_of_b_in_HSE06": "0.75 -0.36 0.55", "quadrupole_coupling_eQVzz/h_MHz": {"HSE06": 15.6, "DD-PBE0": 15.2, "r²SCAN": 14.5, "PBEsol": 14.3, "PBEsol on the mesh": 14.3}, "η_in_HSE06": 0.42}, {"nucleus": "⁶⁹Ga", "count": 2, "place_Å": "-2.38 0.48 -1.25", "from_the_nearest_atom_with_the_most_spin_Å": 3.17, "neighbours": "4 N at 1.85 to 1.98 Å", "spin_on_each_atom": {"HSE06": 0.01, "DD-PBE0": 0.01, "r²SCAN": 0.011, "PBEsol": 0.012, "PBEsol on the mesh": 0.012}, "spin_in_its_sphere_in_HSE06": {"s": 0.004, "p": 0.006, "d": 0.001}, "isotropic_a_MHz": {"HSE06": 21.2, "DD-PBE0": 21.7, "r²SCAN": 25.0, "PBEsol": 25.3, "PBEsol on the mesh": 26.9}, "axial_b_MHz": {"HSE06": 1.36, "DD-PBE0": 1.41, "r²SCAN": 1.45, "PBEsol": 1.59, "PBEsol on the mesh": 1.58}, "principal_values_in_HSE06_MHz": [24.0, 20.2, 19.5], "axis_of_b_in_HSE06": "0.86 -0.34 -0.38", "quadrupole_coupling_eQVzz/h_MHz": {"HSE06": -31.8, "DD-PBE0": -31.6, "r²SCAN": -30.8, "PBEsol": -30.4, "PBEsol on the mesh": -30.3}, "η_in_HSE06": 0.04}, {"nucleus": "⁶⁹Ga", "count": 2, "place_Å": "-0.81 3.23 -1.31", "from_the_nearest_atom_with_the_most_spin_Å": 3.2, "neighbours": "4 N at 1.94 to 1.95 Å", "spin_on_each_atom": {"HSE06": 0.011, "DD-PBE0": 0.012, "r²SCAN": 0.013, "PBEsol": 0.016, "PBEsol on the mesh": 0.016}, "spin_in_its_sphere_in_HSE06": {"s": 0.003, "p": 0.005, "d": 0.003}, "isotropic_a_MHz": {"HSE06": 16.1, "DD-PBE0": 17.2, "r²SCAN": 19.5, "PBEsol": 22.5, "PBEsol on the mesh": 24.4}, "axial_b_MHz": {"HSE06": 1.31, "DD-PBE0": 1.39, "r²SCAN": 1.44, "PBEsol": 1.61, "PBEsol on the mesh": 1.58}, "principal_values_in_HSE06_MHz": [18.8, 15.5, 14.2], "axis_of_b_in_HSE06": "0.80 -0.48 -0.36", "quadrupole_coupling_eQVzz/h_MHz": {"HSE06": -3.86, "DD-PBE0": -3.87, "r²SCAN": -3.84, "PBEsol": -3.85, "PBEsol on the mesh": -3.9}, "η_in_HSE06": 0.28}, {"nucleus": "¹⁴N", "count": 1, "place_Å": "1.08 0.62 0.41", "from_the_nearest_atom_with_the_most_spin_Å": 1.72, "neighbours": "1 Mn at 1.72 Å and 2 Ga at 1.94 Å", "spin_on_each_atom": {"HSE06": -0.364, "DD-PBE0": -0.273, "r²SCAN": -0.216, "PBEsol": -0.093, "PBEsol on the mesh": -0.094}, "spin_in_its_sphere_in_HSE06": {"s": -0.015, "p": -0.274}, "isotropic_a_MHz": {"HSE06": -9.68, "DD-PBE0": -7.68, "r²SCAN": -7.56, "PBEsol": -4.27, "PBEsol on the mesh": -4.26}, "core's_part_of_a_in_HSE06_MHz": 6.71, "axial_b_MHz": {"HSE06": -4.32, "DD-PBE0": -3.32, "r²SCAN": -2.68, "PBEsol": -1.67, "PBEsol on the mesh": -1.65}, "principal_values_in_HSE06_MHz": [-18.3, -8.83, -1.91], "quadrupole_coupling_eQVzz/h_MHz": {"HSE06": -1.25, "DD-PBE0": -1.02, "r²SCAN": -0.79, "PBEsol": -0.51, "PBEsol on the mesh": -0.5}, "η_in_HSE06": 0.83}, {"nucleus": "⁶⁹Ga", "count": 1, "place_Å": "-0.78 -0.45 -3.90", "from_the_nearest_atom_with_the_most_spin_Å": 3.18, "neighbours": "4 N at 1.94 to 1.96 Å", "spin_on_each_atom": {"HSE06": 0.004, "DD-PBE0": 0.004, "r²SCAN": 0.005, "PBEsol": 0.005, "PBEsol on the mesh": 0.005}, "spin_in_its_sphere_in_HSE06": {"s": 0.002, "p": 0.001}, "isotropic_a_MHz": {"HSE06": 15.3, "DD-PBE0": 15.3, "r²SCAN": 18.3, "PBEsol": 16.5, "PBEsol on the mesh": 15.0}, "axial_b_MHz": {"HSE06": 0.61, "DD-PBE0": 0.62, "r²SCAN": 0.64, "PBEsol": 0.67, "PBEsol on the mesh": 0.7}, "principal_values_in_HSE06_MHz": [16.5, 14.7, 14.6], "axis_of_b_in_HSE06": "0.47 0.27 0.84", "quadrupole_coupling_eQVzz/h_MHz": {"HSE06": 4.8, "DD-PBE0": 4.99, "r²SCAN": 4.99, "PBEsol": 5.16, "PBEsol on the mesh": 5.22}, "η_in_HSE06": 0.09}, {"nucleus": "⁶⁹Ga", "count": 2, "place_Å": "3.99 0.46 -1.30", "from_the_nearest_atom_with_the_most_spin_Å": 3.2, "neighbours": "4 N at 1.94 to 1.95 Å", "spin_on_each_atom": {"HSE06": 0.008, "DD-PBE0": 0.008, "r²SCAN": 0.008, "PBEsol": 0.009, "PBEsol on the mesh": 0.009}, "spin_in_its_sphere_in_HSE06": {"s": 0.002, "p": 0.004, "d": 0.002}, "isotropic_a_MHz": {"HSE06": 14.3, "DD-PBE0": 14.2, "r²SCAN": 15.1, "PBEsol": 16.0, "PBEsol on the mesh": 16.6}, "axial_b_MHz": {"HSE06": 0.96, "DD-PBE0": 0.96, "r²SCAN": 0.93, "PBEsol": 1.05, "PBEsol on the mesh": 1.03}, "principal_values_in_HSE06_MHz": [16.2, 13.8, 12.9], "axis_of_b_in_HSE06": "0.87 0.37 0.32", "quadrupole_coupling_eQVzz/h_MHz": {"HSE06": -1.77, "DD-PBE0": -1.58, "r²SCAN": -1.51, "PBEsol": -1.4, "PBEsol on the mesh": -1.45}, "η_in_HSE06": 0.88}, {"nucleus": "⁶⁹Ga", "count": 2, "place_Å": "2.39 -0.46 -3.90", "from_the_nearest_atom_with_the_most_spin_Å": 3.21, "neighbours": "4 N at 1.94 to 1.96 Å", "spin_on_each_atom": {"HSE06": 0.003, "DD-PBE0": 0.003, "r²SCAN": 0.003, "PBEsol": 0.004, "PBEsol on the mesh": 0.005}, "spin_in_its_sphere_in_HSE06": {"s": 0.001, "p": 0.001}, "isotropic_a_MHz": {"HSE06": 7.24, "DD-PBE0": 7.25, "r²SCAN": 7.9, "PBEsol": 8.13, "PBEsol on the mesh": 7.99}, "axial_b_MHz": {"HSE06": 0.61, "DD-PBE0": 0.6, "r²SCAN": 0.56, "PBEsol": 0.59, "PBEsol on the mesh": 0.6}, "principal_values_in_HSE06_MHz": [8.46, 6.72, 6.52], "axis_of_b_in_HSE06": "-0.51 0.31 0.80", "quadrupole_coupling_eQVzz/h_MHz": {"HSE06": 4.58, "DD-PBE0": 4.71, "r²SCAN": 4.8, "PBEsol": 4.95, "PBEsol on the mesh": 4.97}, "η_in_HSE06": 0.53}], "agreement_between_methods": {"about": "Each is against HSE06. The overlap is 1 − Σ|s − s′|/Σ(|s| + |s′|) over all atoms, and is 1 where their spins are the same. The counts and the mean are over the shells above that have a principal value of 5 MHz or more in HSE06, and the mean is of the changes' sizes, in the principal value whose axis lies nearest to that of HSE06's largest.", "DD-PBE0": {"overlap_of_the_atoms'_spins": 0.96, "shells_with_the_same_sign_of_a": "8 of 8", "same_strongest_shell": true, "mean_change_in_the_largest_principal_value_percent": 4}, "r²SCAN": {"overlap_of_the_atoms'_spins": 0.94, "shells_with_the_same_sign_of_a": "8 of 8", "same_strongest_shell": true, "mean_change_in_the_largest_principal_value_percent": 16}, "PBEsol": {"overlap_of_the_atoms'_spins": 0.87, "shells_with_the_same_sign_of_a": "8 of 8", "same_strongest_shell": true, "mean_change_in_the_largest_principal_value_percent": 21}}, "host_crystal": {"space_group": "P6_3mc", "primitive_cell_Å": ["3.1839 0.0000 0.0000", "-1.5920 2.7574 0.0000", "0.0000 0.0000 5.1846"], "supercell_matrix": [[3, -1, 1], [-2, -3, 2], [1, -2, -2]], "nearest_image_Å": 12.6}, "run_times": ["a rough start in PBEsol or PBEsol+U, an HSE06 relaxation, and the couplings in HSE06 and then in the three other methods, and in PBEsol on a mesh, in VASP (155 atoms): 24,274 s on 32 vCPUs (AMD EPYC).", "a rough start in PBEsol or PBEsol+U and an HSE06 relaxation of the other state, in VASP (155 atoms): 3,218 s on 32 vCPUs (AMD EPYC)."]}